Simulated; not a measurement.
{"formula": "Cs3Na2SnP3", "space_group": "Cmce", "property": "Mössbauer parameters", "of": {"nucleus": "119Sn"}, "method": {"name": "r²SCAN+rVV10", "program": "dft", "known_error": "In our tests its isomer shifts missed 27 measured ones by 0.12 mm/s on average, and its splittings were typically a quarter off, and too large for tin(II)."}, "notes": ["The parameters are for atoms at rest. Velocities are for the γ ray of 23.87 keV. The splitting has the sign of eQVzz, for the excited level's tabulated quadrupole moment Q of −132 mb (Stone, IAEA, INDC(NDS)-0833, 2021).", "The isomer shift is against CaSnO₃ or SnO₂, from the density at the nucleus by a straight line that is fitted to the measured shifts of 27 sites. How well it ranks similar crystals hasn't been tested.", "Spin–orbit coupling is left out, which can move the gradients at and beside Sn. In our tests it moved some heavy elements' by next to nothing, and Bi's in Bi₂Se₃ by over half.", "Where the asymmetry is near 1, the signs and Vzz's axis say little.", "The remaining notes are on the crystal's structure and ground state.", "The gap in r²SCAN+rVV10 is typically 20 to 30% too narrow, by our tests."], "values": {"sites": {"Sn": {"isomer_shift_mm_per_s": 1.6, "quadrupole_splitting_mm_per_s": 0.7, "Vzz_1e21_V_per_m2": -7.38, "asymmetry": 0.94, "Vzz_axis": "at 34° to its shortest bond (to P)"}}}, "structure": {"cell": {"a": 20.296, "b": 6.809, "c": 16.146}, "sites": [["Cs", "8f", 0, 0.2245, 0.1823], ["Cs", "16g", 0.1674, 0.2228, 0.8239], ["Na", "8d", 0.0805, 0, 0], ["Na", "8d", 0.2451, 0, 0], ["Sn", "8d", 0.4121, 0, 0], ["P", "8f", 0, 0.2015, 0.4164], ["P", "16g", 0.1577, 0.2192, 0.5924]], "relaxed_in": "r²SCAN+rVV10", "starting_structure": "a calculated one from the Materials Project"}, "ground_state": {"method": "r²SCAN+rVV10", "program": "dft", "energy_above_hull_meV_per_atom": 0, "magnetic_order": "none"}, "notes_on_the_results": {"notes": ["By Löwdin's projections, Sn's valence shell holds 1.23 s and 2.28 p electrons, of which the p orbital along the axis of Vzz holds 0.78 electrons, and the two across it 0.75 each on average. These counts move charge from anions to cations, so they compare only between sites with like neighbours, and to about 0.03 electron. In our tests an imbalance of under 0.2 electron followed the gradient poorly. In a few test crystals an s electron was worth about +3.6 mm/s of shift, and a p electron −0.4."]}, "run_times": {"this_property": ["r²SCAN+rVV10 single point with electric field gradients (36 atoms, 48 k-points): 33 s on 16 vCPUs (AMD EPYC).", "r²SCAN+rVV10 single point (36 atoms, 48 k-points): 47 s on 16 vCPUs (AMD EPYC).", "Together these used 21 vCPU-minutes."]}}